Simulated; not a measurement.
{"formula": "Mn6TiO12", "space_group": "P-1", "property": "relaxed structure and formation energy", "method": {"name": "r²SCAN+U (U = 1.7 eV on Mn and 1.4 eV on Ti)", "program": "dft", "known_error": "On oxides and halides with a U in our tests, it missed measured formation enthalpies by 0.03 eV per atom and volumes by 1% on average. Its competing phases and elements may have used any of our builds. Put on one zero, their energies agreed within 0.13 meV per atom in nine of ten, but about one magnetic run in fifty ended in another state."}, "notes": ["A learned potential took the relaxation's first steps, and DFT finished it. No distortion of lower symmetry was looked for, except any that an order of spins or orbitals brings, so the crystal may be unstable against one.", "The hull is built from a list of measured and predicted phases of these elements, in the same method. Most of those were relaxed by a learned potential and then loosely by DFT, which in a few left the potential's cell as it was.", "The energies of the metals with a U, and of O₂, F₂ and Cl₂, each have a shift that is fitted to measured formation enthalpies.", "A label such as Mn1 counts that element's sites, in the structure's order.", "The formation energy is relative to Mn's fitted energy, Ti's fitted energy and O₂'s fitted energy.", "Our list of phases has no other structure of this formula, so none was compared.", "In our tests on oxides, the gap in r²SCAN with a U missed measured ones by 0.5 eV on average, and was about as often too wide as too narrow.", "r²SCAN+U can choose the wrong magnetic order, or give one to a crystal that really has none.", "With a U, an order of the d orbitals can distort a crystal far more than it really does."], "caution": "Some of these results are doubtful; see the notes after them.", "values": {"formation_energy_eV_per_atom": -2.078, "energy_above_hull_meV_per_atom": 85, "band_gap_eV": 0.66, "gap_is_direct": false, "least_direct_gap_eV": 0.84, "density_g_per_cm3": 4.93, "volume_Å3_per_atom": 10.1, "magnetic_order": "ferromagnetic", "kind_of_order_is_decided_in_this_method": true, "net_moment_μB_per_formula_unit": 22.0, "dimensions_of_bonding": 3, "is_polar": false, "nearest_neighbours_Å": {"Mn–O": 1.87, "Ti–O": 1.88}, "neighbours": {"Mn1 and Mn2": "7 O (4 at 1.87 to 2.02 and 3 at 2.30 to 2.64 Å)", "Mn3": "6 O at 1.90 to 2.00 Å", "Ti": "6 O (2 at 1.88 and 4 at 1.99 Å) [TiO₆ octahedron, angles 86 to 94°]", "O1": "3 Mn (2 at 1.93 and 1 at 2.59 Å) and 1 Ti at 1.99 Å", "O2": "3 Mn (1 at 1.87, 1 at 2.30 and 1 at 2.36 Å) and 1 Ti at 1.88 Å", "O3 and O6": "4 Mn (3 at 1.88 to 2.00 and 1 at 2.32 to 2.47 Å)", "O4": "2 Mn at 1.91 Å and 1 Ti at 1.99 Å", "O5": "4 Mn (3 at 1.90 to 2.02 and 1 at 2.64 Å)"}, "shortest_distances_of_other_pairs_Å": {"Mn–Mn": 2.95, "Mn–Ti": 3.03}, "lowest_mixture_of_other_formulas": [{"formula": "Mn5O8", "space_group": "C2/m", "share_of_atoms": 0.684, "formation_energy_eV_per_atom": -1.976, "structure_is_from": "the Materials Project"}, {"formula": "MnO2", "space_group": "P4_2/mnm", "share_of_atoms": 0.158, "formation_energy_eV_per_atom": -1.836, "structure_is_from": "the Materials Project"}, {"formula": "TiO2", "space_group": "I4_1/amd", "share_of_atoms": 0.158, "formation_energy_eV_per_atom": -3.301, "structure_is_from": "the Materials Project"}], "energy_above_that_mixture_meV_per_atom": 85}, "structure": {"cell": {"a": 5.718, "b": 5.901, "c": 6.039, "alpha": 100.04, "beta": 100.22, "gamma": 101.28}, "sites": [["Mn", "2i", 0.1353, 0.3084, 0.587], ["Mn", "2i", 0.2779, 0.6275, 0.0968], ["Mn", "2i", 0.3856, 0.8522, 0.646], ["Ti", "1a", 0, 0, 0], ["O", "2i", 0.0713, 0.8966, 0.6932], ["O", "2i", 0.1123, 0.3128, 0.9737], ["O", "2i", 0.1716, 0.6141, 0.3905], ["O", "2i", 0.3323, 0.9626, 0.1283], ["O", "2i", 0.3738, 0.5947, 0.7978], ["O", "2i", 0.3987, 0.1652, 0.5585]], "relaxed_in": "r²SCAN+U (U = 1.7 eV on Mn and 1.4 eV on Ti)", "before_relaxation": {"source": "a calculated one from the Alexandria database", "space_group": "R-3", "cell": {"a": 9.049, "c": 8.405}, "sites": [["Mn", "18f", 0.0338, 0.255, 0.6483], ["Ti", "3a", 0, 0, 0], ["O", "18f", 0.0089, 0.1866, 0.8745], ["O", "18f", 0.0128, 0.2119, 0.3899]]}}, "notes_on_the_results": {"notes": ["The crystal's relaxation began in space group R-3 with 19 atoms in the primitive cell, and didn't keep that symmetry.", "Through its 7 O, Mn1 shares edges with 8 Mn and 1 Ti, and corners with 2 Mn and 1 Ti. Through its 7 O, Mn2 shares edges with 7 Mn and 1 Ti, and corners with 3 Mn and 1 Ti. Through its 6 O, Mn3 shares edges with 6 Mn, and corners with 3 Mn (Mn–O–Mn 119 to 136°) and 2 Ti. Through its 6 O, Ti shares edges with 4 Mn, and corners with 8 Mn.", "The TiO₂ in the mixture lies 8 meV per atom below its usual form, which is in space group P4_2/mnm (COD 9001681).", "The gap depends on the magnetic order: on the k-points of the final runs in r²SCAN+U, an order with opposed spins at +13.8 meV per Mn has a gap about 0.4 eV wider than the given order's.", "Occupations of the d shells' natural orbitals, out of 1 for each spin, with U = 1.7 eV on Mn and 1.4 eV on Ti: Mn1, majority 0.99 × 3, 0.97, 0.49 and minority 0.24, 0.11, 0.08 × 2, 0.06; Mn2, majority 0.99 × 3, 0.97, 0.49 and minority 0.24, 0.11, 0.09, 0.08, 0.05; Mn3, majority 0.99 × 3, 0.56, 0.54 and minority 0.28 × 2, 0.12, 0.11, 0.09; Ti, majority 0.31, 0.28, 0.20, 0.19, 0.16 and minority 0.30, 0.27, 0.17, 0.16, 0.12.", "The electrons with a U may settle in several states, and this is the lowest that a search found in this cell. The orbitals with a U have less symmetry than the starting structure, and the atoms were free to follow.", "The band gap is indirect, from the zone-boundary point k = (−0.5, 0.5, 0.5) to the zone-boundary point k = (0.5, −0.5, 0). Both edges of the gap belong to the majority spin. The least direct gap within one spin lies at a point near k = (0.25, 0.49, −0.27). Here k is in the reciprocal axes of the conventional cell."]}, "run_times": {"relaxation_and_ground_state": ["The learned potential PET-OMat, first guess at the structure, which DFT may not use (19 atoms): 12 s on 4 vCPUs (Intel Xeon).", "r²SCAN+U single point, 4 runs (19 atoms, spin-polarised): from 15 s (54 k-points) to 27 s (100 k-points, light settings) on 4 vCPUs (Intel Xeon), summing to 80 s.", "r²SCAN+U single point, 79 runs (spin-polarised): from 4 s (19 atoms, 5×5×5 k-mesh, light settings) to 2.1 min (76 atoms, 196 k-points) on 16 vCPUs, summing to 31 min.", "r²SCAN+U search for the lowest filling of the orbitals, 3 runs (spin-polarised, light settings): from 20 s (19 atoms, 3×3×3 k-mesh) to 68 s (38 atoms, 8 k-points) on 4 vCPUs (Intel Xeon), summing to 2.1 min.", "r²SCAN+U relaxation, 8 runs (spin-polarised): from 16 s (19 atoms, 250 k-points, 8 steps) to 4.6 min (76 atoms, 81 k-points, 15 steps) on 16 vCPUs, summing to 14 min.", "r²SCAN+U single point with band energies, 4 runs (19 atoms, 210 k-points, spin-polarised): from 27 s (bands at 187 k-points) to 80 s (bands at 186 k-points) on 16 vCPUs, summing to 3.4 min.", "Together these used 13 vCPU-hours."]}}